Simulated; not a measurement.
{"formula": "YAsSe4", "space_group": "P-1", "property": "band gap under pressure", "method": {"name": "r²SCAN+rVV10, from cells of slightly less and more volume with the shape and atoms relaxed, at 0 K", "program": "dft", "known_error": "In our tests of r²SCAN on nine mostly stiff crystals without moments, the gap's dE/d ln V was on average 1.0 eV from the measured one and its dE/dP 7 meV per GPa, though a soft crystal's error per GPa can be many times that."}, "notes": ["Its molecules, chains or layers are only weakly bound to one another, so the modulus, and any slope per GPa, is rough."], "caution": "The crystal's structure or ground state is in some doubt; see the notes after the results.", "structure": {"cell": {"a": 6.843, "b": 6.978, "c": 7.058, "alpha": 83.64, "beta": 88.18, "gamma": 80.56}, "sites": [["Y", "2i", 0.2062, 0.1982, 0.0683], ["As", "2i", 0.3092, 0.7707, 0.7927], ["Se", "2i", 0.0672, 0.0501, 0.7336], ["Se", "2i", 0.1104, 0.5332, 0.7601], ["Se", "2i", 0.412, 0.2591, 0.3959], ["Se", "2i", 0.4028, 0.772, 0.1101]], "relaxed_in": "r²SCAN+rVV10", "starting_structure": "a calculated one from the Alexandria database"}, "values": {"gap_slope_with_pressure_meV_per_GPa": -129, "gap_slope_with_log_volume_eV": 2.4, "least_direct_gap_slope_with_log_volume_eV": 2.52, "hydrostatic_bulk_modulus_GPa": 18.6}, "ground_state": {"method": "r²SCAN+rVV10", "program": "dft", "energy_above_hull_meV_per_atom": 97, "band_gap_eV": 0.8, "magnetic_order": "none"}, "notes_on_the_results": {"notes": ["With 2% less and more volume (steps of 0.02 in ln V), and the shape and atoms relaxed, the pressure changes by +0.41 and −0.34 GPa, which is a bulk modulus of 18.6 GPa. Each 1% of volume changes a by 0.13%, b by 0.18% and c by 0.64%, and the angles too.", "The r²SCAN+rVV10 gap changes by −47 meV when squeezed and by +48 meV when stretched, so dE/d ln V is 2.40 eV and dE/dP is −128.9 meV per GPa.", "The least direct gap changes by −50 meV when squeezed and by +50 meV when stretched, so its dE/d ln V is 2.52 eV and its dE/dP is −135.4 meV per GPa.", "The remaining notes are on the crystal's structure and ground state.", "At its size, the gap in r²SCAN+rVV10 is typically 20 to 40% too narrow, by our tests, and can be under half the real one."]}, "run_times": {"this_property": ["r²SCAN+rVV10 relaxation in a fixed cell, 11 runs (12 atoms, 140 k-points): from 15 s (1 step) to 3.2 min (6 steps) on 16 vCPUs, summing to 9.0 min.", "r²SCAN+rVV10 single point with band energies, 3 runs (12 atoms): from 14 s (90 k-points, bands at 70 k-points) to 15 s (80 k-points, bands at 70 k-points) on 16 vCPUs (AMD EPYC), summing to 44 s.", "Together these used 2.6 vCPU-hours."]}}